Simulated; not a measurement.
{"formula": "Na2PbI4", "space_group": "Cmmm", "property": "point defect", "of": {"defect": "interstitial H"}, "method": {"name": "r²SCAN+rVV10 supercell at one k-point, searched from several starting structures in PBEsol, corrected for its size, and set against HSE06's band edges", "program": "VASP 6.6.1, with our DFT code for the band edges and the permittivity, and pydefect 0.10.1 for the correction", "known_error": "Hydrogen's levels were 0.07 eV from measured ones on average in eight semiconductors, though in wide gaps it came out deep where a shallow state is also seen; formation energies were 0.5 eV off for Schottky and Frenkel pairs, nearly all in halides, and a like calculation of neutral oxygen vacancies was 0.8 eV off."}, "notes": ["Charges from +1 to −3 were calculated, in a supercell of 56 atoms whose images lie 12.8 Å apart. There, at one mean-value k-point, away from Γ, VASP relaxed 17 defect structures with PBEsol, and then, with r²SCAN+rVV10, the best at each charge that the defect held. A relaxation stops, often at its first step in the second functional, once it is predicted to gain under 4 meV more in the first or 8 meV in the second, and that gain is counted. One that runs out of steps may have up to 50 meV left. The size correction (after Kumagai and Oba) uses a static permittivity of 6.7 to 13.7 by axis.", "A charge more negative than −1 would be unusual for this defect, and isn't counted. Its last electrons may be trapped on the host's atoms beside it. Whether a charge more negative than −1 is stable isn't known, since that turns on an energy that this method can't give.", "H₂ is taken as no richer than at 1000 K and 1 bar, and all else is at 0 K. Steam and hydrogen's other gaseous compounds are counted only as solids at 0 K, so in a crystal that hydrogen reduces easily the true formation energy is higher.", "Only its likeliest places were calculated, so a lower one may have been missed. Only the nearest neighbours are listed, so longer bonds may be left out. In such a compound of Pb, HSE06's gap may be too wide as well as too narrow, and the levels' depths err with it. The edges' error also passes into the formation energies of charged states, and of those with a shallow or localised carrier.", "The remaining notes are on the crystal's structure and ground state.", "Without spin–orbit coupling, the gap in r²SCAN+rVV10 of a halide of Tl or Pb is typically about 10% too narrow.", "With spin–orbit coupling a gap in r²SCAN+rVV10 is usually too narrow, so it needn't be nearer the real one than the gap without."], "caution": "Some of these results are doubtful; see the notes after them.", "structure": {"cell": {"a": 8.981, "b": 12.824, "c": 4.543}, "sites": [["Na", "4e", 0.25, 0.25, 0], ["Pb", "2c", 0.5, 0, 0.5], ["I", "4g", 0.2434, 0, 0], ["I", "4j", 0, 0.2481, 0.5]], "relaxed_in": "r²SCAN+rVV10", "starting_structure": "a calculated one from the Alexandria database"}, "values": {"host_band_gap_eV": 3.57, "stable_charges": [1, -1], "further_charges_may_be_stable": true, "transition_levels": [{"charges": "+1/-1", "above_valence_band_eV": 1.64, "below_conduction_band_eV": 1.93}], "formation_energy_with_fermi_level_at_valence_band_top_eV": {"+1": 0.65, "-1": 3.93}, "formation_energy_with_fermi_level_in_mid_gap_eV": 2.15, "growth_for_these_energies": {"favours_the_defect": "most", "chemical_potentials_from_elements_at_0_K_eV": {"H": -0.71}, "in_equilibrium_with": ["H₂ gas at 1000 K and 1 bar"]}}, "ground_state": {"method": "r²SCAN+rVV10", "program": "our DFT code", "energy_above_hull_meV_per_atom": 2, "magnetic_order": "none"}, "notes_on_the_results": {"notes": ["Aligned by the mean electrostatic potential, HSE06's valence-band top lies 0.26 eV below r²SCAN+rVV10's, and its conduction-band bottom 0.12 eV above r²SCAN+rVV10's, whose gap is 3.18 eV with the supercell's settings. These values leave out spin–orbit coupling, which narrows the ground state's gap by 0.64 eV. Unless it is said below, a deep level stays put while those edges move, so its depth changes by that edge's shift.", "The level (+1/−1) takes more than one electron at once (negative U), and there the charge 0 lies 0.29 eV higher with its hole self-trapped (and its self-interaction taken out).", "At a charge of +1, it has 2 I at 1.83 to 2.09 Å. At a charge of −1, it has 2 Pb at 2.14 Å and 2 Na at 2.71 Å. At a charge of −2, with one unpaired electron and 64% of the atoms' spin on two Pb, it has 2 Pb at 2.11 Å and 2 Na at 2.59 Å.", "At a charge of −3 it or the atoms near it can rearrange, but the best such structure that was found misses being stable by 0.14 eV where it comes nearest: it has 2 Pb at 2.13 to 2.16 Å and 2 Na at 2.46 to 2.53 Å, and 2 Pb atoms have moved 0.8 Å towards it.", "The following capture's numbers are only for information, and aren't settled, since one of its two states is never stable. At a charge of 0 the defect can capture an electron from the conduction-band bottom, which frees 2.22 eV. The atoms then move, by 9.2 amu^½ Å in mass-weighted distance, and give 1.24 eV to phonons, so the emission peaks at 0.98 eV. Of that relaxation, 0.21 eV is the correction for the cell's size, mostly for the ions' polarisation beyond it. The motion and its forces are only those within the cell. By the forces that set off that motion, the phonons' mean energy is 18 meV, and so the Huang–Rhys factor is 68. That makes the band 0.35 eV wide at half its height in the cold, and 0.61 eV at 300 K. The two states' parabolas cross 0.20 eV up, which is the classical barrier to capture without light. Any error in HSE06's gap passes into these energies. This capture is at the level (0/−1), 1.35 eV above the valence-band top and 2.22 eV below the conduction-band bottom. That isn't among the levels above, since the state at a charge of 0 misses being stable by 0.29 eV where it comes nearest. In that state the hole traps itself. 35% of its orbital is on one H, with 45% in all on three I nearby. The H's 2 bonds to Pb, of 2.14 Å, lengthen by between 0.27 and 0.48 Å. The H moves 0.22 Å relative to those neighbours.", "At a charge of −3 at least one starting structure didn't settle, or rearranged the whole cell, and is left out.", "These numbers aren't settled, and are only for information. With the Fermi level at the valence-band top, the formation energy came out at 7.44 eV at a charge of −2 and 11.14 eV at −3. Counted from the valence-band top, the runs put the level (−1/−2) at 3.50 eV.", "With the Fermi level at the valence-band top, the formation energy is 2.58 eV at a charge of 0. By these runs that charge is never stable."]}, "run_times": {"this_property": ["Our DFT code, r²SCAN single point, 2 runs (7 atoms): 7 s (32 k-points) and 9 s (144 k-points) on 4 vCPUs (Intel Xeon).", "Our DFT code, r²SCAN single point with band energies, 3 runs (7 atoms): from 6 s (105 k-points, bands at 4 k-points) to 9 s (32 k-points, bands at 64 k-points) on 4 vCPUs, summing to 22 s.", "Our DFT code, HSE06 single point with band energies (7 atoms, 36 k-points, bands at 5 k-points): 66 s on 16 vCPUs (Intel Xeon).", "Our DFT code, r²SCAN DFPT Γ-point phonons, permittivity and Born charges with their ground state (7 atoms, 32 k-points, 150-point k-mesh for the density and further k-points of its own for the field's response): 26 s on 16 vCPUs (Intel Xeon).", "pydefect, finite-size charge corrections, 24 runs: 2 to 4 s each on 4 vCPUs (AMD EPYC), summing to 61 s.", "Its runs, timed or not, include those on the perfect crystal, and any on an element, but not those behind its hull of competing phases."]}}